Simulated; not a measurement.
{"formula": "Cs3Y2NpS6", "space_group": "C2/m", "property": "magnetic ordering temperature, exchange couplings and magnons", "method": {"name": "r²SCAN+rVV10 fit to collinear orders' energies, with a classical Monte Carlo", "program": "The DFT code and UppASD 6.0.2", "known_error": "Our tests had too few crystals with such spins to give its error."}, "notes": ["These values belong to the calculated collinear order, which may well not be the real one, and another order would have others.", "The couplings are from the energies of collinear orders, with the relaxed crystal held. 10 runs were made, in cells of up to 24 atoms. The k-meshes have 30 to 32 points.", "The Curie–Weiss temperature is much rougher than an ordering temperature, and can have the wrong sign where couplings compete.", "With the same couplings, quantum spins S would have mean-field and Curie–Weiss temperatures (S + 1)/S times as large as these classical ones.", "The remaining notes are on the crystal's structure and ground state.", "A partly filled 5f shell has several states in r²SCAN, and a calculation can end in one that is up to 0.1 eV per atom above the lowest, with another gap and another ranking of the magnetic orders.", "The ground state's moments on neptunium are the spins alone, without the orbital moments that spin–orbit coupling brings. The real moments on neptunium, and their order, may be quite different, or they may vanish.", "r²SCAN puts the filled 5f levels of neptunium too high and the empty ones too low, so the real gap may be much wider than r²SCAN's.", "With spin–orbit coupling a gap in r²SCAN+rVV10 is usually too narrow, so it needn't be nearer the real one than the gap without.", "r²SCAN+rVV10 can choose the wrong magnetic order, or give one to a crystal that really has none."], "caution": "Some of these results are doubtful; see the notes after them.", "structure": {"cell": {"a": 7.111, "b": 12.317, "c": 8.359, "beta": 106.47}, "sites": [["Cs", "2a", 0, 0, 0], ["Cs", "4g", 0, 0.3338, 0], ["Y", "4h", 0, 0.1667, 0.5], ["Np", "2d", 0, 0.5, 0.5], ["S", "4i", 0.2214, 0, 0.6835], ["S", "8j", 0.2312, 0.3301, 0.6838]], "relaxed_in": "r²SCAN+rVV10", "starting_structure": "a calculated one from the Alexandria database"}, "values": {"neel_temperature_K": null}, "ground_state": {"method": "r²SCAN+rVV10", "program": "dft", "energy_above_hull_meV_per_atom": 4, "magnetic_order": "antiferromagnetic"}, "notes_on_the_results": {"notes": ["The fit is too poor for any of the figures below to be given as a value. Such a misfit comes from couplings of more than two spins, from orbitals that are filled differently in different orders, or from longer couplings than could be fitted.", "They are fitted to E = −Σ J e·e over pairs of unit vectors, so a positive J favours parallel spins. There are 4 couplings, out to 9.3 Å, which take in those of longer bonds. Of the couplings, 1 is too small to tell from none, and taken as none. The fit misses the energies by 1.3 meV per spin, where those energies span 15 meV per spin. The spins are Np 4.0 μB, by the orders' net moments. Spin–orbit coupling is left out, and the functional describes the f moments of Np badly, so what follows may be far from the truth.", "The chief couplings in meV, each with the first atom's number of such neighbours and how their spins lie: Np–Np −2.17 (4 at 7.11 Å, half opposed), +1.55 (2 at 8.36 Å, parallel), +1.54 (2 at 9.31 Å, opposed).", "All of one atom's couplings add up to: Np +0.03 meV. In such a sum each counts as positive where it favours this order. In the model, parallel spins lie 1.3 meV per spin above this order, with the structure held.", "Cooled in UppASD, the model ends in another collinear order, 7.4 meV per spin below this order. That gain is 99.8% of the cooled state's energy. In that state the Np–Np pairs at 7.11 Å that are parallel in this order have a mean cosine of −1.00, and the Np–Np pairs at 9.31 Å that are opposed in this order have a mean cosine of +1.00.", "In a classical Monte Carlo (UppASD) the cooled state orders at 44 K, against 57 K in mean field. That state isn't the collinear order that was calculated. The Curie–Weiss temperature is −9.7 K for these classical spins."]}, "run_times": {"this_property": ["r²SCAN+rVV10 single point, 10 runs (24 atoms, spin-polarised): from 3.4 min to 19 min (both of those: 32 k-points) on 16 vCPUs, summing to 1.8 h.", "UppASD, classical Heisenberg Monte Carlo temperature scan with the model's ground state (2 spins and 8 couplings per cell, supercells of some thousands of spins): 21 s on 16 vCPUs (Intel Xeon).", "Together these used 29 vCPU-hours."]}}